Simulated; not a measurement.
{"formula": "Nb3RuPt2", "space_group": "Pmma", "property": "Bader charges", "method": {"name": "r²SCAN, with Bader's analysis of the density", "program": "our DFT code", "known_error": "In our tests on over 100 crystals, our DFT code's and VASP's mean charges of an element differed by 0.01 e in the median, and by about 0.3 e at most, in perchlorates, where our DFT code's match a calculation with all the electrons."}, "notes": ["Sites are numbered by element in the order of the structure's list, and are given only where an element's atoms differ by 0.05 e or more.", "A Bader charge is not an oxidation state: in a salt it's usually smaller, and in an alloy it also counts how the atoms share the space.", "Our own script averages the atoms' charges, and gives any maximum of the density on a bond between two like atoms of a non-metal or metalloid to those atoms.", "Electrons between the atoms, as in an electride, count as an atom's unless the density has a maximum there.", "The values leave out spin–orbit coupling."], "caution": "The crystal's structure or ground state is in some doubt; see the notes after the results.", "values": {"mean_charges_e": {"Nb": 1.15, "Ru": -0.94, "Pt": -1.25}, "charges_of_unlike_sites_e": {"Nb1": 1.1, "Nb2": 1.17}, "mean_basin_volumes_Å3": {"Nb": 13.3, "Ru": 17.5, "Pt": 19.7}}, "structure": {"cell": {"a": 13.837, "b": 2.827, "c": 4.956}, "sites": [["Nb", "2e", 0.25, 0, 0.1959], ["Nb", "4i", 0.0916, 0, 0.8121], ["Ru", "2f", 0.25, 0.5, 0.6849], ["Pt", "4j", 0.0801, 0.5, 0.319]], "relaxed_in": "r²SCAN", "starting_structure": "a calculated one from the Open Quantum Materials Database"}, "ground_state": {"method": "r²SCAN", "program": "our DFT code", "energy_above_hull_meV_per_atom": 79, "magnetic_order": "antiferromagnetic", "kind_of_order_is_decided_in_this_method": false}, "notes_on_the_results": {"notes": ["The remaining notes are on the crystal's structure and ground state.", "The magnetic order is undecided, since the lowest states are too close to rank with confidence. DFT often gives a metal weak moments that the real one lacks, so this one's may not be real."]}, "run_times": {"this_property": ["Our DFT code, r²SCAN single point with Bader charges (24 atoms, 240 k-points, spin-polarised): 95 s on 16 vCPUs (AMD EPYC)."]}}